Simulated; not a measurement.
{"formula": "ZnNpO4", "space_group": "Cmmm", "property": "Mössbauer parameters", "of": {"nucleus": "237Np"}, "method": {"name": "r²SCAN", "program": "dft", "known_error": "In our tests its isomer shifts missed 6 measured ones by 6 mm/s on average, of a range of 92."}, "notes": ["The parameters are for atoms at rest. They are calculated with harder PAW data than usual. Velocities are for the γ ray of 59.54 keV. They are calculated without the U, on the structure and in the magnetic order that r²SCAN+U gave. The coupling is eQVzz, for the ground level's tabulated quadrupole moment Q of +3886 mb (Stone, IAEA, INDC(NDS)-0833, 2021).", "The isomer shift is against NpAl₂, from the density at the nucleus by a straight line that is fitted to the measured shifts of 6 sites. So few sites, of which only one is in a metal, make the known error itself unsure. The one of Np(VI) was missed by 16 mm/s when it was left out of the fit. We haven't compared this nucleus's calculated couplings with measured ones.", "Spin–orbit coupling is left out, which can move the gradients at and beside Np. In our tests it moved some heavy elements' by next to nothing, and Bi's in Bi₂Se₃ by over half.", "The gradients are those of the magnetic state, whose order, uneven filling of the orbitals or slight distortion can give a site a gradient or an asymmetry that the structure's symmetry forbids.", "The remaining notes are on the crystal's structure and ground state.", "The ground state's moments on neptunium are the spins alone, without the orbital moments that spin–orbit coupling brings. The real moments on neptunium, and their order, may be quite different, or they may vanish.", "With spin–orbit coupling a gap in r²SCAN+U is usually too narrow, so it needn't be nearer the real one than the gap without.", "r²SCAN+U can choose the wrong magnetic order, or give one to a crystal that really has none."], "caution": "The crystal's structure or ground state is in some doubt; see the notes after the results.", "structure": {"cell": {"a": 6.525, "b": 6.493, "c": 3.491}, "sites": [["Zn", "2a", 0, 0, 0], ["Np", "2c", 0.5, 0, 0.5], ["O", "4h", 0.2079, 0, 0.5], ["O", "4i", 0, 0.3017, 0]], "relaxed_in": "r²SCAN+U (U = 1 eV on Np)", "starting_structure": "a calculated one, made by putting other elements into a structure from the Materials Project or the Crystallography Open Database and relaxing it with the learned potential PET-OMat"}, "values": {"sites": {"Np": {"isomer_shift_mm_per_s": -55, "quadrupole_coupling_mm_per_s": null}}}, "ground_state": {"method": "r²SCAN+U", "program": "dft", "energy_above_hull_meV_per_atom": 0, "magnetic_order": "antiferromagnetic"}, "notes_on_the_results": {"notes": ["At Np the calculation gives a quadrupole coupling eQVzz of −158.35 mm/s, from Vzz = −80.9 along c and η = 0.14, with Vzz in 10²¹ V/m².", "No quadrupole coupling is given as a value, since the f shell may be partly filled, and this calculation can't be relied on for which of its orbitals are filled.", "No hyperfine field is given, since at Np it usually comes mostly from the 5f electrons' orbital moment, which needs spin–orbit coupling.", "The remaining notes are on the crystal's structure and ground state.", "The electrons with a U may settle in several states, and this is the lowest that a search found in this cell."]}, "run_times": {"this_property": ["r²SCAN single point (12 atoms, 72 k-points, spin-polarised): 18 s on 4 vCPUs (AMD EPYC).", "r²SCAN single point (12 atoms, 240 k-points, spin-polarised): 32 s on 16 vCPUs (AMD EPYC).", "r²SCAN single point with electric field gradients (12 atoms, 240 k-points, spin-polarised, 800 eV cutoff): 44 s on 16 vCPUs (Intel Xeon).", "Together these used 21 vCPU-minutes."]}}